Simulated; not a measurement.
{"formula": "BaAl2Ge2", "space_group": "Pnma", "property": "phonon-limited electrical resistivity", "method": {"name": "An attempt at harmonic phonons and their coupling to the electrons by linear response in r²SCAN, without spin–orbit coupling, and then at the Boltzmann equation, whose result our own script scales to the converged plasma energy", "program": "dft", "known_error": "In our tests it gave 0.35 to 1.6 times the measured resistivities of 37 compounds, and typically 0.85 times. Those runs had passed the checks that this one failed."}, "notes": ["The DFT code relaxed the crystal again in r²SCAN, where its volume is the same. Linear response gave its harmonic phonons and their coupling to the electrons, on a mesh that stands for a supercell 13 Å wide. The electrons' smearing of 0.4 eV, with which the phonons were calculated, can hide a weak charge-density wave. For the sums over the Fermi surface, the phonons and their coupling were interpolated onto a much denser mesh."], "caution": "Some of these results are doubtful; see the notes after them.", "structure": {"cell": {"a": 10.271, "b": 4.272, "c": 10.99}, "sites": [["Ba", "4c", 0.2484, 0.25, 0.1752], ["Al", "4c", 0.0411, 0.25, 0.8833], ["Al", "4c", 0.1003, 0.25, 0.4528], ["Ge", "4c", 0.3527, 0.25, 0.4594], ["Ge", "4c", 0.4769, 0.25, 0.843]], "relaxed_in": "r²SCAN", "starting_structure": "a measured one from the Crystallography Open Database"}, "values": {"resistivity_300K_microohm_cm": null}, "ground_state": {"method": "r²SCAN", "program": "dft", "energy_above_hull_meV_per_atom": 0, "magnetic_order": "none"}, "notes_on_the_results": {"notes": ["No value is given. It is a semimetal or a poor metal, with a plasma energy of 0.7 eV in r²SCAN, whose few carriers depend too much on the functional and the mesh.", "The run's numbers follow all the same. They may be far off.", "By the Boltzmann equation, phonons give a perfect crystal 217 μΩ cm at 300 K, as the inverse of its mean conductivity. It is 291 along a, 111 along b and 711 along c.", "Carriers, in r²SCAN: a plasma energy of 0.72 eV, 0.05 states per eV per atom at the Fermi level, and a root mean square speed of 0.30 × 10⁶ m/s. The plasma energy is a root mean square over directions. It is 0.640 along a, 0.989 along b and 0.386 along c.", "Scattering: λ = 0.11, and λ_tr = 0.11 with each collision counted by how much it turns the current. Half of λ_tr comes from phonons under 11.3 meV. The lifetime, by Drude's formula, is 44.0 fs.", "In μΩ cm, the resistivity is 1207 λ_tr over the square of the plasma energy in eV, times 0.96 for how fully 300 K excites the phonons, and times 0.84 for the rest: the current favours the states that scatter least, and the bands change within kT of the Fermi level. With only the temperature and the phonons' excitation changed, as in Ziman's formula, it rises by 0.357% per K at 300 K, and falls to 39.8 μΩ cm at 77 K, where that formula errs high. Half of the resistivity at 77 K comes from phonons under 10.8 meV.", "The mean free path, weighted by the current, is 15.5 nm. A square wire 8 nm wide along b, the best of three directions at right angles, would have 235 μΩ cm, if its walls scatter every electron diffusely. Wires in other directions may differ: in our two tests on cubic metals, they gave up to 7% more in NiAl, and about twice as much in ReO₃.", "By Drude's formula, the resistivity is scaled from the plasma energy on the Fermi surface's mesh to the converged one. The mean free path isn't scaled, and its change with the mesh isn't given. With an eighth of the points on the mesh for the Fermi surface, the resistivity comes out 15% higher, and changes by up to 21% along single directions, and the wire's differs by 20%. The density of states on the mesh for the Fermi surface is 4% below the converged one, so λ is probably about as much too low. The figure that is given for the states at the Fermi level is the converged one, and not the mesh's. The phonons' own mesh wasn't refined. At q = (0, 0, 0.5), q = (0, 0.5, 0.5), q = (0.5, 0, 0), q = (0.5, 0, 0.5), q = (0.5, 0.5, 0) and q = (0.5, 0.5, 0.5) in the reciprocal axes of the cell that is given, where a distortion would double the primitive cell, the phonons are merely interpolated, so an instability there could be missed.", "The remaining notes are on the crystal's structure and ground state.", "The ground state's bands, in r²SCAN, touch or overlap only slightly, and that functional can close a real gap."]}, "run_times": {"this_property": ["r²SCAN single point (20 atoms, 24 k-points): 9 s on 4 vCPUs (AMD EPYC).", "r²SCAN single point (20 atoms, 192 k-points): 11 s on 16 vCPUs (AMD EPYC).", "r²SCAN relaxation (20 atoms, 84 k-points, 2 steps): 8 s on 16 vCPUs (AMD EPYC).", "r²SCAN DFPT electron–phonon coupling with its ground state, Boltzmann resistivity and Eliashberg equations (20 atoms, 32 k-points, 4-point q-mesh, 864-point fine k- and q-mesh): 3.2 h on 60 vCPUs (Intel Xeon).", "Together these used 190 vCPU-hours."]}}